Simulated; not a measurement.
{"formula": "NiO", "space_group": "Fm-3m", "property": "the gap and the moments in HISS, a hybrid with two range separations", "method": {"name": "a middle-range hybrid, starting from the crystal as relaxed in r²SCAN+U (U = 2.4 eV on Ni)", "program": "dft", "run_in": "HISS", "in_general": "HISS has exact exchange only at middle range (Lucero et al., 2012). Spin–orbit coupling and zero-point motion are left out. Allowing for those, in our tests it usually beat HSE06 in main-group semiconductors above 1.5 eV (tetrahedral ones mostly within 0.3), copper and silver halides, and wide-gap ionic crystals, though there it stays too narrow. Narrower gaps were too wide, and transition-metal oxides' by up to 3 eV. The DFT code gives the levels and the moments, and our own scripts find the band edges among them.", "caveats": ["The authors of HISS fitted its three parameters partly to the band gaps of a small set of solids, and this crystal may have been among them."]}, "notes": ["The DFT code calculated the crystal as relaxed in r²SCAN+U, with no atom moved and in its magnetic order, in HISS, which has exact exchange only at middle range, on PBE: at most 36%, where two electrons are 0.8 Å apart, and none where they meet or are far apart."], "structure": {"cell": {"a": 4.183}, "sites": [["Ni", "4a", 0, 0, 0], ["O", "4b", 0.5, 0.5, 0.5]], "relaxed_in": "r²SCAN+U (U = 2.4 eV on Ni)", "starting_structure": "a measured one from the Crystallography Open Database"}, "values": {"band_gap_by_HISS_in_eV": 5.66, "excess_of_the_least_direct_gap_over_the_band_gap_by_HISS_in_eV": 0.49}, "notes_on_the_results": {"notes": ["Band gap (HISS): 5.66 eV, indirect. The least direct gap is 6.15 eV. That is in the zone of the magnetic cell, which is twice as large as the crystal's primitive cell and folds its bands. r²SCAN+U's own gap is 3.44 eV, and its least direct gap is 3.86 eV.", "Moments in HISS: Ni 1.71 (1.66 before) μB, with a net moment of 0.00 μB per formula unit."]}, "run_times": {"this_calculation": ["HISS single point with band energies (4 atoms, 196 k-points, bands at 6 k-points, spin-polarised): 32 s on 16 vCPUs (AMD EPYC)."]}}